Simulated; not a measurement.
{"formula": "RhHg2", "space_group": "P4/mmm", "property": "electric field gradients and quadrupole couplings", "method": {"name": "r²SCAN", "program": "dft", "known_error": "These runs use's own PAW data, which differ from the ground state's."}, "notes": ["The gradients are for atoms at rest. Vzz is the tensor's principal value of largest size. A coupling is the size of eQVzz/h, for the isotope's tabulated quadrupole moment Q (Stone, IAEA, INDC(NDS)-0833, 2021).", "Spin–orbit coupling is left out, which can move the gradients at and beside Hg. In our tests it moved some heavy elements' by next to nothing, and Bi's in Bi₂Se₃ by over half.", "We haven't compared a gradient at Hg with measurement, so the known error doesn't cover it."], "caution": "Some of these results are doubtful; see the notes after them.", "structure": {"cell": {"a": 4.585, "c": 3.03}, "sites": [["Rh", "1a", 0, 0, 0], ["Hg", "2e", 0, 0.5, 0.5]], "relaxed_in": "r²SCAN", "starting_structure": "a measured one from the Crystallography Open Database"}, "values": {"sites": {"Rh": {"Vzz_1e21_V_per_m2": -5.71, "asymmetry": 0.0}, "Hg": {"Vzz_1e21_V_per_m2": 40.6, "asymmetry": 0.83, "Vzz_axis": "at right angles to c", "isotope": "201Hg", "quadrupole_coupling_size_MHz": 380, "highest_NQR_line_MHz": 211}}}, "ground_state": {"method": "r²SCAN", "program": "dft", "energy_above_hull_meV_per_atom": 9, "magnetic_order": "none"}, "notes_on_the_results": {"notes": ["At Rh, a coarser mesh of k-points may change the gradient by up to a quarter, or by 0.04 × 10²¹ V/m² where it is small.", "Where the asymmetry is near 1, Vzz's sign and axis say little."]}, "run_times": {"this_property": ["r²SCAN single point with electric field gradients (3 atoms, 15,028 k-points): 55 s on 4 vCPUs (Intel Xeon).", "r²SCAN single point with electric field gradients on a coarser k-mesh as a check (3 atoms, 6,084 k-points): 20 s on 4 vCPUs (Intel Xeon).", "Together these used 5.0 vCPU-minutes."]}}